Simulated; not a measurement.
{"formula": "Al0.25Mn0.75B2", "space_group": "P6/mmm", "property": "random alloy", "of": {"alloy": "Al1-xMnxB2", "x": 0.75}, "method": {"name": "r²SCAN on a special quasirandom cell of 60 atoms, at 0 K and without the entropy of mixing", "program": "The DFT code, and icet 4.0 for the arrangement", "known_error": "We have no test on such alloys, and in our tests on eight alloys of two metals, the mixing energy missed the measured or fitted one by 17 meV per atom on average, and by 48 in Cu–Au."}, "notes": ["In our tests on metals, r²SCAN made strong magnets' moments 14% too large on average, and gave moments to many that have no magnetic order, which can also shift a mixing energy.", "The distances are means over each shared site's 12 nearest atoms."], "values": {"mixing_energy_meV_per_atom": 31.0, "interaction_parameter_eV_per_shared_site": 0.496, "formation_energy_eV_per_atom": -0.232, "net_spin_moment_μB_per_atom": null, "mean_sizes_of_spin_moments_in_atomic_spheres_μB": {"Mn": 3.03}, "density_g_per_cm3": 4.74, "volume_Å3_per_atom": 8.12, "volume_above_vegards_law_percent": 1.3, "mean_nearest_neighbour_distances_Å": {"Al–B": 2.33, "Mn–B": 2.33}}, "structure": {"cell": {"a": 3.001, "c": 3.125}, "sites": [[{"Al": 0.25, "Mn": 0.75}, "1a", 0, 0, 0], ["B", "2d", "1/3", "2/3", 0.5]], "relaxed_in": "r²SCAN", "starting_structure": "one between the relaxed AlB2 and MnB2, both begun in the structure of AlB2, which is a calculated one from the Materials Project"}, "ground_state": {"method": "r²SCAN", "program": "dft", "energy_above_hull_meV_per_atom": 46}, "notes_on_the_results": {"notes": ["Among measured and predicted phases the hull is of MnB4 (Pnnm), Mn3AlB4 (Pmmm) and Al23B50 (P-1), and lies 15 meV per atom below the end members in this structure, from which the mixing energy is taken.", "The mixing energy takes the end members on the cell's own k-points, and would be 31.1 meV per atom with them on their usual meshes. In our tests on small cells of metals, the k-points left errors of up to 4 meV per atom in the mixing energy.", "The cell's spins were started in the antiferromagnetic order that was found for MnB2. No other start was tried, so a lower state may exist, and a real alloy's spins may be disordered. The mixing energy is taken from each end member's own lowest state, which for AlB2 has no moments.", "The cell's net moment of 0.05 μB per atom doesn't count as a value, since it depends on how this one arrangement shares the atoms between the two directions of spin.", "The structure is the supercell's average, in AlB2's symmetry, and the atoms lie up to 0.11 Å from its sites. A learned potential took the relaxation's first steps, and DFT finished it.", "The formation energy is relative to fcc Al, antiferromagnetic δ-Mn (lower in r²SCAN than its usual form) and α-rhombohedral B."]}, "run_times": {"this_property": ["r²SCAN single point, 3 runs (3 atoms): from 3 s (1,584 k-points, spin-polarised, light settings) to 5 s (448 k-points, spin-polarised) on 4 vCPUs (Intel Xeon), summing to 12 s.", "r²SCAN relaxation, 2 runs (3 atoms): 5 s (1,764 k-points, 5 steps) and 16 s (9,680 k-points, 7 steps) on 4 vCPUs.", "r²SCAN single point with band energies (3 atoms, 2,028 k-points, bands at 580 k-points): 11 s on 4 vCPUs (AMD EPYC 7R43).", "The learned potential PET-OMat, first guess at the structure, which DFT may not use (3 atoms): 9 s on 4 vCPUs (Intel Xeon).", "r²SCAN single point, 19 runs: from 3 s (6 atoms, 864 k-points, spin-polarised, light settings) to 24 s (3 atoms, 4,200 k-points) on 4 vCPUs (AMD EPYC), summing to 2.4 min.", "r²SCAN single point, 2 runs (spin-polarised): 24 s (6 atoms, 2,100 k-points) and 3.7 min (60 atoms, 210 k-points) on 16 vCPUs (AMD EPYC).", "r²SCAN relaxation, 4 runs (spin-polarised): from 6 s (3 atoms, 9×9×9 k-mesh, 2 steps) to 15 s (3 atoms, 1,911 k-points, 9 steps) on 4 vCPUs (AMD EPYC), summing to 44 s.", "r²SCAN relaxation, 4 runs (spin-polarised): from 6 s (6 atoms, 792 k-points, 9 steps) to 3.7 min (60 atoms, 100 k-points, 5 steps) on 16 vCPUs (AMD EPYC), summing to 4.1 min.", "r²SCAN single point with band energies, 2 runs (6 atoms, 2,048 k-points, spin-polarised): 6 s (bands at 330 k-points) and 7 s (bands at 1,046 k-points) on 16 vCPUs (AMD EPYC).", "r²SCAN single point with band energies, 2 runs (6 atoms, 2,048 k-points, spin-polarised): 11 s (bands at 40 k-points) and 12 s (bands at 38 k-points) on 4 vCPUs (AMD EPYC).", "The learned potential PET-OMat, relaxations of the shaken end members, with the choice of their supercell (60 atoms): 36 s on 4 vCPUs (Intel Xeon).", "icet and the learned potential PET-OMat, search for a special quasirandom structure, and its relaxation to start DFT from (60 atoms): 30 s on 4 vCPUs (Intel Xeon).", "Together these used 2.6 vCPU-hours.", "Its runs, timed or not, include those on its pure end members."]}}